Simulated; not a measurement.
{"fragment": "AlClI3", "formula": "AlClI3", "face": "θ-CuAl₂(101)", "about": "Part of a network of reactions for the thermal atomic layer deposition of CuAl2 on itself. The slab was cut from the crystal at rev-vdW-DF2's lattice (a = 6.044, c = 4.870 Å), and is 6.3 Å thick, with its lowest 42% of atoms held and Al and Cu outermost. In rev-vdW-DF2 its surface energy is 20% above that of the lowest face that was tried, (001), at chemical potentials midway between those of the film's equilibria with its two neighbouring solids. In rev-vdW-DF2's tests of this slab with Cl, CO and an adatom, a finer k-mesh than the energies' moved an energy of adsorption by up to 0.03 eV (2.5%), a wider cell (where the site was the same) by 0.01 eV (1.1%), and more held layers by 0.11 eV (10.4%), where the percentages are of those energies' mean size. By rev-vdW-DF2's static energies this ending would take up more Al even at the film's Al-poor limit, so a lone fragment here binds to a face that would probably be partly covered. The film is taken to be this form of the crystal, though it may grow in another, or be amorphous.", "method": "Plane-wave PAW DFT. rev-vdW-DF2 made the structures and vibrations, from starts that learned potentials proposed, and r²SCAN+rVV10, optB88-vdW and RPBE are single points on those structures. optB88-vdW is close kin to rev-vdW-DF2, so their agreement shows little, and RPBE has no dispersion, so it binds large fragments too weakly. A star marks what is adsorbed. Each fragment is alone in its cell on a clean face, where a film that grows is crowded and rough. Energies are electronic, with no zero-point energy unless they say so. The slab is Al48Cu24, with its lowest 30 atoms held, in a cell of 1.41 nm² by 25 Å, with a dipole correction. Its k-mesh is 2×2 shifted for structures and 3×3 shifted for energies, which are extrapolated from a Gaussian smearing of 0.2 eV. Each energy had a search for lower electronic states. rev-vdW-DF2's also tested for a magnet, and the other methods have spin only where it found one. Free molecules and solids were relaxed in rev-vdW-DF2 too, in cells and meshes of their own, and each method has one cutoff for them and the slab. Atoms count as bonded within 1.22 times the sum of their covalent radii plus 0.1 Å, and hollows of different stacking aren't told apart. Wavenumbers are with the slab held still, so by the reduced mass the stretch of a bond to one of its atoms is too low, by up to about half where that atom is much the lighter.", "search": "The learned potential PET-MAD relaxed 112 starts, which were made by docking it at random sites. It then tried 96 changes to the lowest. Another learned potential relaxed 144 more starts. DFT relaxed 6 of the proposed structures.", "known_errors": ["Against 9 binding energies of H, O and small molecules on Ru, Rh and Ir, derived from measurements, the mean absolute error was 0.33 eV (29% of the mean size) in rev-vdW-DF2, 0.49 (43%) in r²SCAN+rVV10, 0.33 (29%) in optB88-vdW and 0.29 (25%) in RPBE. In rev-vdW-DF2, all of them were too strong. RPBE's error is mostly that of NH₃ and two alkanes, which it binds too weakly or not at all. In rev-vdW-DF2, 7 differences between them of over 0.2 eV (0.61 on average) were 25% off, and 100% had the right sign. So rev-vdW-DF2 missed our pass mark (0.2 eV and 25%, with differences under 50% off and 85% right in sign). Trends between faces are barely tested. No measured case had a halogen, a precursor or a large ligand, or was on Mo or a compound.", "In all 26 whole reactions that were checked against tabulated enthalpies (of metal halides, carbonyls and RuO₄), all four methods put the way from the gaseous precursor to the film too far uphill, by a mean 1.6 to 1.9 eV a molecule (47% to 57% of the mean size). Their spread doesn't show this error, and how it's shared among the steps is unknown.", "A random 75 early fragments were searched again, about three times as hard and from another seed. In rev-vdW-DF2 that found a state over 0.1 eV lower (3% of a mean formation energy) in 6 of them, by at most 0.8 eV. The larger ones among them had had about 50 to 65 starts on PET-MAD, where later ones have 112."], "first_starts_that_became_something_else_on_PET-MAD": {"AlClI2* + I*": 51, "AlClI* + 2 I*": 23, "AlI3* + Cl*": 2, "AlI2* + Cl* + I*": 2, "others": 1}, "formation_energy_eV": {"reaction": "Al(solid) + HCl(g) + 3 HI(g) → AlClI3* + 2 H2(g)", "rev-vdW-DF2": -5.57, "r²SCAN+rVV10": -5.78, "optB88-vdW": -5.94, "RPBE": -4.2, "range": "1.74 eV, 32% of their mean size (0.37 eV without RPBE)", "signs": "agree"}, "in_rev-vdW-DF2": {"bonded": "I to 1 Al; I to 1 Cu", "bonds_to_the_slab_Å": {"I3–Al(s)": [3.09], "I5–Cu(s)": [2.79]}, "own_bonds_Å": {"Al1–Cl2": 2.1, "Al1–I3": 2.6, "Al1–I4": 2.56, "Al1–I5": 2.63}, "bader_charge_e": -0.6, "bader_charges_e": {"Al1": 2.16, "Cl2": -0.8, "I3": -0.68, "I4": -0.69, "I5": -0.59}, "work_function_eV": {"clean": 4.6, "with_it": 5.04}, "d_band_centre_of_the_bonded_atoms_when_clean_eV": -3.3, "largest_move_of_a_slab_atom_Å": 0.54, "wavenumbers_cm-1": "14 18 21 32 40 47 58 61 88 95 97 173 274 313 520", "poses_and_their_eV_above_it_on_the_structures_mesh": [["I to 1 Al; I to 1 Cu", 0.0], ["I to 1 Cu (×2); I to 1 Al", 0.01], ["I to 1 Al; I to 1 Cu", 0.02], ["I to 1 Al and 1 Cu; I to 1 Al", 0.04]], "structure_Å": "Al1 0.00 0.00 3.47; Cl2 -0.34 0.00 5.54; I3 -0.06 2.40 2.46; I4 2.16 -1.20 2.79; I5 -2.05 -1.04 2.20; Al(s) -1.75 1.54 0.02; Cu(s) -0.74 -0.98 -0.26"}, "doubts": ["Some of these results are doubtful; see the notes after them."], "notes_on_the_results": {"doubts": ["In DFT 1 of its 6 starts didn't stay whole, and the lowest of those became AlI3* + Cl*, so this minimum may be a high and short-lived one, whose energy is no guide to how strongly the face binds it."]}, "run_times": ["a search for a fragment's poses with the learned potential PET-MAD (77 atoms): 529 s on 16 vCPUs (Intel Xeon).", "relaxations with a learned potential, and not DFT (77 atoms): 17 s on one shared H100.", "rev-vdW-DF2 relaxation of a slab, 7 runs (72 to 77 atoms): 53 to 248 s each on 16 vCPUs (AMD EPYC, Intel Xeon).", "rev-vdW-DF2 single point on a slab, with a search for lower electronic states, 4 runs (72 to 77 atoms): 18 to 465 s each on 16 vCPUs (AMD EPYC, Intel Xeon).", "r²SCAN+rVV10 single point on a slab, with a search for lower electronic states, 2 runs (72 to 77 atoms): 231 to 322 s each on 16 vCPUs (Intel Xeon).", "optB88-vdW single point on a slab, with a search for lower electronic states, 2 runs (72 to 77 atoms): 32 to 119 s each on 16 vCPUs (Intel Xeon).", "RPBE single point on a slab, with a search for lower electronic states, 2 runs (72 to 77 atoms): 27 to 36 s each on 16 vCPUs (AMD EPYC).", "rev-vdW-DF2 force constants of an adsorbate by finite differences in the DFT code (77 atoms): 655 s on 16 vCPUs (AMD EPYC)."]}